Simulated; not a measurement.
{"formula": "Ag4Mo2O9", "space_group": "P-1", "property": "plasma frequency and Fermi velocity", "method": {"name": "r²SCAN", "program": "The DFT code and BoltzTraP2 26.3.1", "known_error": "In our tests on 28 metals, its plasma frequencies missed the measured ones by 13% in the median and were mostly too high, most of all in the magnets Fe and FeSn, at 1.7 and 2.6 times the measured."}, "notes": ["BoltzTraP2 interpolated the bands from 802 irreducible k-points. The sums over the Fermi surface are at 300 K, without spin–orbit coupling. The plasma frequency is Drude's, unscreened. All electrons are taken to have one mean free path λ, which isn't calculated. Correlations that make electrons heavier are left out.", "These are the figures of the magnetic order that is given, and can change much with that order.", "The remaining notes are on the crystal's structure and ground state.", "Without a U, r²SCAN can turn an insulating oxide or halide with moments into a metal.", "r²SCAN can give a metal moments that are too large, or that the real one lacks, and can choose the wrong order."], "caution": "The crystal's structure or ground state is in some doubt; see the notes after the results.", "values": {"plasma_frequency_eV": 1.46, "rms_fermi_velocity_1e5_m_per_s": 1.93, "resistivity_times_mean_free_path_1e-16_ohm_m2": 51.3, "lowest_plasma_frequency_eV": 0.35, "highest_plasma_frequency_eV": 2.25, "resistivity_times_mean_free_path_along_best_axis_1e-16_ohm_m2": 22.6, "resistivity_times_mean_free_path_along_worst_axis_1e-16_ohm_m2": 462, "spin_polarisation_of_current_percent": -3}, "structure": {"cell": {"a": 5.434, "b": 5.47, "c": 14.694, "alpha": 92.82, "beta": 90.2, "gamma": 115.41}, "sites": [["Ag", "2i", 0.1478, 0.3778, 0.2504], ["Ag", "2i", 0.1456, 0.3265, 0.5035], ["Ag", "2i", 0.1412, 0.3368, 0.7503], ["Ag", "2i", 0.1693, 0.3309, 0.0004], ["Mo", "2i", 0.4815, 0.9924, 0.1399], ["Mo", "2i", 0.4926, 0.0156, 0.3605], ["O", "2i", 0.1945, 0.7025, 0.0898], ["O", "2i", 0.214, 0.7358, 0.4043], ["O", "2i", 0.2275, 0.0215, 0.2497], ["O", "2i", 0.2098, 0.9866, 0.5919], ["O", "2i", 0.2257, 0.0192, 0.9082], ["O", "2i", 0.283, 0.7648, 0.7487], ["O", "2i", 0.4724, 0.2796, 0.0927], ["O", "2i", 0.4866, 0.3122, 0.4139], ["O", "2i", 0.5039, 0.7467, 0.2482]], "relaxed_in": "r²SCAN", "starting_structure": "a calculated one from the Alexandria database"}, "ground_state": {"method": "r²SCAN", "program": "dft", "energy_above_hull_meV_per_atom": 51, "magnetic_order": "ferromagnetic", "kind_of_order_is_decided_in_this_method": false}, "notes_on_the_results": {"notes": ["The plasma frequency is 2.25 eV along [110], 1.09 along [1−10] and 0.35 normal to the ab plane, with a root mean square of 1.46.", "The resistivity times λ is 22.6 × 10⁻¹⁶ Ω m² along [110], 82.4 at 2° from [1−10] and 462 normal to the ab plane, with a harmonic mean of 51.3.", "The mean plasma frequency is 1.01 eV for the majority spin and 1.04 eV for the minority spin, which add in squares. In these sums the two spins have 0.13 and 0.15 states per eV and atom, with root-mean-square velocities of 1.96 and 1.90 × 10⁵ m/s. With one relaxation time, the current's spin polarisation is 3%, in favour of the minority spin.", "The remaining notes are on the crystal's structure and ground state.", "The magnetic order is undecided, since the lowest states are too close to rank with confidence.", "The ground state's Fermi level lies about 0.8 eV below a gap of about 1.2 eV, with 4 holes between them for every 30 atoms."]}, "run_times": {"this_property": ["r²SCAN single point with band energies, 10 runs (30 atoms, 280 k-points, spin-polarised): from 2.6 min (bands at 109 k-points) to 4.2 min (bands at 267 k-points) on 16 vCPUs (AMD EPYC), summing to 32 min.", "BoltzTraP2, band interpolation and Boltzmann transport, 3 runs (30 atoms, 12 bands): from 3 s (109 irreducible k-points) to 6 s (802 irreducible k-points) on 4 vCPUs (AMD EPYC), summing to 14 s.", "Together these used 8.7 vCPU-hours."]}}